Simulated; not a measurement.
{"formula": "RbLa2AgS4", "space_group": "Cmcm", "property": "spin–orbit splittings at the band edges", "method": {"name": "r²SCAN with spin–orbit coupling", "program": "dft", "known_error": "In our tests on 11 semiconductors with no atom heavier than tellurium, r²SCAN's split-off energies were typically 5% under the measured ones (in Carrier and Wei, arXiv:cond-mat/0403409), while its gaps are usually too narrow, and its spin splittings have had only one test against measurement (Sakano et al., arXiv:1205.3005)."}, "notes": ["The bands, and so the gap, were made self-consistent with spin–orbit coupling, with no atom moved.", "The crystal has an inversion, which with time reversal keeps every level twofold, so no band's spins are split.", "Coordinates of k are in the reciprocal axes of the conventional cell.", "The remaining notes are on the crystal's structure and ground state.", "r²SCAN+rVV10 puts Cu's and Ag's filled d levels too high, so such a compound's gap is typically 0.6 to 1.1 eV too narrow, and can close."], "structure": {"cell": {"a": 4.242, "b": 14.152, "c": 14.507}, "sites": [["Rb", "4c", 0, 0.1127, 0.25], ["Ag", "4c", 0, 0.8388, 0.25], ["La", "8f", 0, 0.3675, 0.0634], ["S", "4a", 0, 0, 0], ["S", "4c", 0, 0.4373, 0.25], ["S", "8f", 0, 0.2626, 0.6063]], "relaxed_in": "r²SCAN+rVV10", "starting_structure": "a calculated one from the Alexandria database"}, "values": {"r²SCAN_gap_without_the_coupling_eV": 1.85, "r²SCAN_gap_with_the_coupling_eV": 1.84, "valence_top_at": "Γ", "conduction_bottom_at": "zone-boundary point k = (0, 1, 0)", "valence_spin_splitting_meV": 0, "valence_spin_splitting_coefficient_α_eV_Å": 0, "conduction_spin_splitting_meV": 0, "conduction_spin_splitting_coefficient_α_eV_Å": 0}, "ground_state": {"method": "r²SCAN+rVV10", "program": "dft", "energy_above_hull_meV_per_atom": 3, "magnetic_order": "none"}, "notes_on_the_results": {"notes": ["Without the coupling, neither edge is a threefold level that lies clear of the other bands, so no split-off energy is given."]}, "run_times": {"this_property": ["r²SCAN single point, 2 runs (16 atoms): 8 s (24 k-points) and 25 s (96 k-points) on 4 vCPUs (AMD EPYC).", "r²SCAN single point with band energies (16 atoms, 24 k-points, bands at 60 k-points): 14 s on 16 vCPUs (AMD EPYC).", "r²SCAN single point with band energies (16 atoms, 24 k-points, bands at 10 k-points): 21 s on 4 vCPUs (AMD EPYC).", "r²SCAN+SOC single point with band energies (16 atoms, 24 k-points, with a search for the band edges over many further k-points): 17 s on 16 vCPUs (AMD EPYC).", "Together these used 12 vCPU-minutes."]}}